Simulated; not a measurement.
{"formula": "C10H24GaN3", "space_group": "P-1", "property": "effective masses", "method": {"name": "r²SCAN+rVV10 without spin–orbit coupling or phonons, as the bare bands' conductivity masses, averaged over each edge's carriers at 300 K", "program": "The DFT code and BoltzTraP2 26.3.1"}, "notes": ["A carrier's mass is the harmonic mean over directions.", "The distance to the next band is the least at one k-point, among the states within 0.1 eV of the edge.", "A density-of-states mass gives the effective density of states at 300 K, and can lie under the conductivity mass where a band isn't parabolic.", "Values are capped at 50 mₑ. A heavier mass is only rough, and the interpolation's noise can make it far too light.", "The remaining notes are on the crystal's structure and ground state.", "In a crystal of molecules, the gap in r²SCAN+rVV10 was typically 35 to 45% narrower than by G₀W₀ in our tests."], "caution": "Some of these results are doubtful; see the notes after them.", "structure": {"cell": {"a": 8.336, "b": 9.173, "c": 9.502, "alpha": 69.36, "beta": 64.16, "gamma": 72.33}, "sites": [["N", "2i", 0.0438, 0.3481, 0.3958], ["N", "2i", 0.2316, 0.1086, 0.3159], ["N", "2i", 0.2285, 0.1546, 0.5516], ["H", "2i", 0.0305, 0.0007, 0.6691], ["H", "2i", 0.052, 0.0949, 0.793], ["H", "2i", 0.0924, 0.2913, 0.1827], ["H", "2i", 0.1079, 0.8401, 0.4728], ["H", "2i", 0.1179, 0.4548, 0.8948], ["H", "2i", 0.1463, 0.2541, 0.9119], ["H", "2i", 0.1902, 0.6841, 0.6127], ["H", "2i", 0.1837, 0.7091, 0.9243], ["H", "2i", 0.2201, 0.6537, 0.4277], ["H", "2i", 0.2225, 0.9391, 0.7251], ["H", "2i", 0.2448, 0.7645, 0.142], ["H", "2i", 0.2536, 0.3844, 0.4323], ["H", "2i", 0.2787, 0.3413, 0.1898], ["H", "2i", 0.2649, 0.0574, 0.1058], ["H", "2i", 0.3072, 0.5173, 0.9641], ["H", "2i", 0.3487, 0.5674, 0.1881], ["H", "2i", 0.3963, 0.9192, 0.2169], ["H", "2i", 0.3996, 0.479, 0.6426], ["H", "2i", 0.3931, 0.9671, 0.4496], ["H", "2i", 0.4165, 0.6804, 0.8856], ["H", "2i", 0.4178, 0.2824, 0.6439], ["H", "2i", 0.4508, 0.3231, 0.7971], ["H", "2i", 0.4511, 0.1575, 0.3368], ["H", "2i", 0.4614, 0.1053, 0.096], ["Ga", "2i", 0.0027, 0.4049, 0.7074], ["C", "2i", 0.1288, 0.7121, 0.5234], ["C", "2i", 0.1265, 0.0423, 0.6904], ["C", "2i", 0.1419, 0.3178, 0.5091], ["C", "2i", 0.1651, 0.276, 0.2604], ["C", "2i", 0.1668, 0.3687, 0.8227], ["C", "2i", 0.243, 0.6451, 0.1431], ["C", "2i", 0.2902, 0.6378, 0.9708], ["C", "2i", 0.3368, 0.0924, 0.4125], ["C", "2i", 0.3447, 0.0446, 0.1765], ["C", "2i", 0.369, 0.363, 0.7217]], "relaxed_in": "r²SCAN+rVV10", "starting_structure": "a measured one from the Crystallography Open Database"}, "values": {"electron_mass_mₑ": 1.6, "electron_masses_by_direction_mₑ": {"at 20° from a": 1.1, "at 4° from b": 1.5, "at 5° from the normal to the ab plane": 3.2}, "electron_density_of_states_mass_mₑ": 1.8, "effective_density_of_conduction_states_at_300_K_per_cm3": 5.8e+19, "conduction_bottom_at": "Γ", "distance_to_the_next_conduction_band_eV": 0.22, "hole_mass_mₑ": 16, "hole_masses_by_direction_mₑ": {"at 14° from [01−1]": 7.1, "at 23° from [1−10]": 31, "at 3° from [111]": "over 50"}, "hole_density_of_states_mass_mₑ": 10, "effective_density_of_valence_states_at_300_K_per_cm3": 8.1e+20, "valence_top_at": "Γ", "distance_to_the_next_valence_band_eV": 0.03}, "ground_state": {"method": "r²SCAN+rVV10", "program": "dft", "energy_above_hull_meV_per_atom": 160, "magnetic_order": "none"}, "notes_on_the_results": {"notes": ["Holes, whose edge lies at Γ: 7.06 mₑ at 14° from [01−1], 31.0 at 23° from [1−10] and 71 at 3° from [111], with a harmonic mean of 16.0. Their density-of-states mass, with all bands and valleys, is 10.1 mₑ. At the edge's own wavevector, the next band lies 0.14 eV lower. Among the states within 0.1 eV of the edge, that vertical distance falls to about 0.03 eV.", "The remaining notes are on the crystal's structure and ground state.", "Its volume ends 6% smaller than in the measured structure from which it began. The calculation leaves out thermal and zero-point expansion."], "on_the_method": {"known_error": "We have no test on crystals of molecules or on bands as narrow as its holes', whose masses depend strongly on the functional, and whose real carriers often hop as small polarons."}}, "run_times": {"this_property": ["r²SCAN+rVV10 single point with band energies, 6 runs (76 atoms, 3×3×3 k-mesh): from 16 s (bands at 7 k-points) to 60 s (bands at 320 k-points) on 16 vCPUs, summing to 3.7 min.", "BoltzTraP2, band interpolation and Boltzmann transport (76 atoms, 6 bands, 547 irreducible k-points): 26 s on 4 vCPUs (AMD EPYC).", "Together these used 61 vCPU-minutes."]}}